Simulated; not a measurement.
{"formula": "LaIr2P", "space_group": "P6_222", "property": "orbital make-up of the electronic states", "method": {"name": "r²SCAN, with Löwdin's projections of the states", "program": "our DFT code", "known_error": "In our tests on 61 crystals, our DFT code and VASP agreed within 0.05 eV on a centre and 1 point on a share nine times in ten, but another choice of orbitals often changes a share by 10 to 60% of itself, and typically moves a centre by 0.1 eV, or by 0.3 for an early metal's d and 0.7 for a metal's p."}, "notes": ["Our DFT code projects the states on free atoms' orbitals, made orthogonal by Löwdin's method, and our own script averages over energy, so counts and shares are approximate.", "A shell's centre is the mean energy of the middle 80% of its filled states, over all its element's atoms, and its marks are the means around their 10% and 90% points. Its count includes its share of the bonds, so a formally empty shell has one too.", "Energies are from the Fermi level, and states are counted down to −12 eV, or −17 for La 5d and P 3p. A shell may have gaps between its marks, so its centre is a mean and needn't be a level. Weight in a distant band can pull a mark far out, and the centre too.", "Densities of states are of both spins, and are converged to about 5%, except beside narrow peaks and in dips. Those at the Fermi level are averaged over about 0.1 eV, so beside a steep edge they take in its tail.", "The rest of the states lies in shells that aren't named, such as most elements' outer s, or in no orbital, as between the atoms. Most metals' empty p shells aren't projected on, so their neighbours' counts and shares take in part of that weight.", "The d shell of La is wide enough to take in part of the neighbours' states, so its weight in the filled states and at the Fermi level can be too high.", "The f shell of La is empty in the free atom, so its count is mixed in from other states, and its weight in the filled states and at the Fermi level depends much on the projection.", "These states are calculated without spin–orbit coupling, which would split Ir 5d."], "structure": {"cell": {"a": 6.065, "c": 7.085}, "sites": [["La", "3c", 0.5, 0, 0], ["Ir", "6i", 0.13, 0.26, 0], ["P", "3d", 0.5, 0, 0.5]], "relaxed_in": "r²SCAN", "starting_structure": "a calculated one, made by putting other elements into a structure from the Materials Project or the Crystallography Open Database and relaxing it with the learned potential PET-OMat"}, "values": {"filled_shells": {"La 5d": {"electrons_per_atom": 2.1, "centre_eV": -3.15, "lower_mark_eV": -7.7, "upper_mark_eV": -0.6}, "La 4f": {"electrons_per_atom": 0.2, "centre_eV": -2.06, "lower_mark_eV": -4.8, "upper_mark_eV": -0.4}, "Ir 5d": {"electrons_per_atom": 7.9, "centre_eV": -3.06, "lower_mark_eV": -5.7, "upper_mark_eV": -1.3}, "P 3p": {"electrons_per_atom": 3.4, "centre_eV": -5.12, "lower_mark_eV": -7.3, "upper_mark_eV": -1.5}}, "states_at_the_fermi_level_per_eV_per_atom": 0.25, "mean_states_per_eV_per_atom_in_ranges_from_the_fermi_level": {"−1.5 to 0 eV": 0.58, "−0.3 to 0 eV": 0.5, "0 to 0.3 eV": 0.2, "0 to 1.5 eV": 0.47}, "shares_at_the_fermi_level_percent": {"Ir 5d": 37, "La 5d": 24, "P 3p": 15, "La 4f": 4, "the rest": 21}, "states_at_the_fermi_level_per_eV_per_atom_of_its_element": {"La 5d": 0.24, "La 4f": 0.041, "Ir 5d": 0.19, "P 3p": 0.15}}, "ground_state": {"method": "r²SCAN", "program": "our DFT code", "energy_above_hull_meV_per_atom": 0, "magnetic_order": "none"}, "notes_on_the_results": {"notes": ["Within 1.5 eV of the Fermi level the density of states, per eV and atom and averaged over about 0.1 eV, is highest (1.36) at the lower end of that range. Within 1.5 eV of the Fermi level it is lowest (0.18) at +0.15 eV."]}, "run_times": {"this_property": ["Our DFT code, r²SCAN single point with density of states (12 atoms, 245 k-points, 1,690-point k-mesh for the density of states): 30 s on 16 vCPUs (AMD EPYC)."]}}